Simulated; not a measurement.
{"material": "amorphous Al₀.₈Er₀.₂O₁.₅ on 4H-SiC", "family": "amorphous insulators on GaN and silicon carbide", "design": {"channel": "4H-SiC", "host": "Al", "guest": "Er", "share": 0.2, "nitrogen": 0}, "what": "one periodic stack of amorphous Al₀.₈Er₀.₂O₁.₅ and 4H-SiC(0001), with two interfaces", "formula": "Al35Er9C120H24O78Si120", "method": "Quenched from the melt with the learned potential PET-MAD, and partly relaxed in r²SCAN (our DFT code) with the channel's inner planes held. The barriers use this stack's line-up, HSE06 edges for the channel, and dielectric-dependent PBE0 edges for the vibrating glass. The channel is two mirrored halves, whose backs are capped with hydrogen and face each other across a gap.", "check_against_measurements": {"summary": "Barriers for holes were compared with 18 photoemission values from three groups, mostly of simple oxides on GaN. A change of insulator within one group's values was 0.63 eV off, against 1.03 eV for predicting no change, but among the metal oxides alone it was hardly better than predicting no change. Barriers for electrons failed the same check (1.6 eV off, no better than no change), and oxynitrides, the interface's own dipole and the other properties are unchecked.", "properties": {"barrier for holes": {"bar": "missed, with an error in a change of 0.63 eV, where 0.5 was allowed and predicting no change gives 1.03", "least_change_taken_as_resolved": "0.65 eV"}}, "failed": {"barrier for electrons": "an error in a change of 1.63 eV, against a bar of 0.50 and 1.60 for predicting no change"}}, "known_limit": "Against 12 measured cases on GaN and SiC, ten of this method's conduction edges were within about 0.8 eV, as often high as low. MgO's was about 3 eV too low, and that of an oxide of Al and Ti 1.5 eV too high. So a change in the barrier for electrons between insulators was no better than predicting none. Where our DFT code holds a lanthanide's 4f shell in the core, it uses pslibrary's PAW files with an added f projector. That projector was set by agreement with VASP, so a repeat in VASP isn't wholly independent.", "caveats": ["The learned potential treated Er as Y. DFT has Er with its 4f shell in the core, so the edges leave out any 4f levels.", "By our own rule, a cell is partly crystallised if its cations' strongest Bragg peak is over half a perfect crystal's. Glassy ones have 0.15 to 0.4 of it, and some lie between.", "The hybrid's gaps of these glasses can miss those of real films by about 2 eV either way. Silica's is 9.9 eV against a measured 8.9 (Afanas'ev and Stesmans, 2000), and MgO's barriers on GaN are 2.3 eV for holes and 0.1 for electrons, against a measured 1.2 and 2.8 (Supardan and colleagues, 2019)."], "against_photoemission": "This very pair wasn't compared. In the check's Al₂O₃ on 4H-SiC, the insulator's conduction edge over the channel's valence edge is 0.82 eV below one group's measured value, and the barrier for holes is 0.71 eV above one group's measured value. This design may miss by another amount.", "quench_ps": 13.8, "partly_crystallised": false, "strongest_bragg_peak_of_the_cations": 0.24, "barriers_ev": {"electrons": 1.145, "holes": 2.55}, "r2scan_gap_at_one_k_point_ev": 3.103, "largest_force_left_ev_angstrom": 0.081, "structure_from_learned_potential": {"lattice_angstrom": [[9.228, 5.328, 0.0], [-9.228, 5.328, 0.0], [0.0, 0.0, 44.487]], "sites_fractional": [["Si", 0.0024, 0.5058, 0.6149], ["Si", 0.1689, 0.8359, 0.6156], ["Si", 0.0058, 0.0066, 0.6156], ["Si", 0.1669, 0.3406, 0.6161], ["Si", 0.337, 0.6743, 0.616], ["Si", 0.3361, 0.1741, 0.6157], ["Si", 0.5005, 0.5066, 0.6165], ["Si", 0.6752, 0.8392, 0.6171], ["Si", 0.5023, 0.0023, 0.6166], ["Si", 0.6652, 0.3393, 0.6144], ["Si", 0.8374, 0.6723, 0.6159], ["Si", 0.8358, 0.1798, 0.6171], ["C", 0.1689, 0.6706, 0.6013], ["C", 0.3356, 0.0048, 0.6028], ["C", 0.1697, 0.173, 0.6021], ["C", 0.3355, 0.5062, 0.6021], ["C", 0.5066, 0.8382, 0.6024], ["C", 0.5007, 0.3397, 0.6014], ["C", 0.6697, 0.6711, 0.6026], ["C", 0.8378, 0.0099, 0.6032], ["C", 0.6665, 0.1716, 0.6024], ["C", 0.834, 0.5043, 0.6017], ["C", 0.003, 0.8379, 0.6015], ["C", 0.0003, 0.3389, 0.6015], ["Si", 0.167, 0.667, 0.5591], ["Si", 0.3336, 0.0006, 0.5597], ["Si", 0.167, 0.1676, 0.5595], ["Si", 0.3338, 0.5012, 0.5596], ["Si", 0.5014, 0.8339, 0.5597], ["Si", 0.4999, 0.3344, 0.5591], ["Si", 0.6669, 0.6674, 0.5597], ["Si", 0.8339, 0.0021, 0.56], ["Si", 0.6665, 0.1671, 0.5595], ["Si", 0.8333, 0.5008, 0.5591], ["Si", 0.0005, 0.834, 0.5593], ["Si", 0.9998, 0.3339, 0.5593], ["C", 0.1667, 0.5, 0.5454], ["C", 0.3333, 0.8333, 0.5454], ["C", 0.1667, 1.0, 0.5454], ["C", 0.3333, 0.3333, 0.5454], ["C", 0.5, 0.6667, 0.5454], ["C", 0.5, 0.1667, 0.5454], ["C", 0.6667, 0.5, 0.5454], ["C", 0.8333, 0.8333, 0.5454], ["C", 0.6667, 1.0, 0.5454], ["C", 0.8333, 0.3333, 0.5454], ["C", 0.0, 0.6667, 0.5454], ["C", 0.0, 0.1667, 0.5454], ["Si", 0.1667, 0.5, 0.5028], ["Si", 0.3333, 0.8333, 0.5028], ["Si", 0.1667, 1.0, 0.5028], ["Si", 0.3333, 0.3333, 0.5028], ["Si", 0.5, 0.6667, 0.5028], ["Si", 0.5, 0.1667, 0.5028], ["Si", 0.6667, 0.5, 0.5028], ["Si", 0.8333, 0.8333, 0.5028], ["Si", 0.6667, 1.0, 0.5028], ["Si", 0.8333, 0.3333, 0.5028], ["Si", 0.0, 0.6667, 0.5028], ["Si", 0.0, 0.1667, 0.5028], ["C", 0.1667, 0.6667, 0.4886], ["C", 0.3333, 0.0, 0.4886], ["C", 0.1667, 0.1667, 0.4886], ["C", 0.3333, 0.5, 0.4886], ["C", 0.5, 0.8333, 0.4886], ["C", 0.5, 0.3333, 0.4886], ["C", 0.6667, 0.6667, 0.4886], ["C", 0.8333, 0.0, 0.4886], ["C", 0.6667, 0.1667, 0.4886], ["C", 0.8333, 0.5, 0.4886], ["C", 0.0, 0.8333, 0.4886], ["C", 0.0, 0.3333, 0.4886], ["Si", 0.1667, 0.6667, 0.4462], ["Si", 0.3333, 0.0, 0.4462], ["Si", 0.1667, 0.1667, 0.4462], ["Si", 0.3333, 0.5, 0.4462], ["Si", 0.5, 0.8333, 0.4462], ["Si", 0.5, 0.3333, 0.4462], ["Si", 0.6667, 0.6667, 0.4462], ["Si", 0.8333, 0.0, 0.4462], ["Si", 0.6667, 0.1667, 0.4462], ["Si", 0.8333, 0.5, 0.4462], ["Si", 0.0, 0.8333, 0.4462], ["Si", 0.0, 0.3333, 0.4462], ["C", 1.0, 0.5, 0.4322], ["C", 0.1667, 0.8333, 0.4322], ["C", 0.0, 0.0, 0.4322], ["C", 0.1667, 0.3333, 0.4322], ["C", 0.3333, 0.6667, 0.4322], ["C", 0.3333, 0.1667, 0.4322], ["C", 0.5, 0.5, 0.4322], ["C", 0.6667, 0.8333, 0.4322], ["C", 0.5, 1.0, 0.4322], ["C", 0.6667, 0.3333, 0.4322], ["C", 0.8333, 0.6667, 0.4322], ["C", 0.8333, 0.1667, 0.4322], ["Si", 1.0, 0.5, 0.3896], ["Si", 0.1667, 0.8333, 0.3896], ["Si", 0.0, 0.0, 0.3896], ["Si", 0.1667, 0.3333, 0.3896], ["Si", 0.3333, 0.6667, 0.3896], ["Si", 0.3333, 0.1667, 0.3896], ["Si", 0.5, 0.5, 0.3896], ["Si", 0.6667, 0.8333, 0.3896], ["Si", 0.5, 1.0, 0.3896], ["Si", 0.6667, 0.3333, 0.3896], ["Si", 0.8333, 0.6667, 0.3896], ["Si", 0.8333, 0.1667, 0.3896], ["C", 0.1667, 0.6667, 0.3754], ["C", 0.3333, 0.0, 0.3754], ["C", 0.1667, 0.1667, 0.3754], ["C", 0.3333, 0.5, 0.3754], ["C", 0.5, 0.8333, 0.3754], ["C", 0.5, 0.3333, 0.3754], ["C", 0.6667, 0.6667, 0.3754], ["C", 0.8333, 0.0, 0.3754], ["C", 0.6667, 0.1667, 0.3754], ["C", 0.8333, 0.5, 0.3754], ["C", 0.0, 0.8333, 0.3754], ["C", 0.0, 0.3333, 0.3754], ["H", 0.1667, 0.6667, 0.3514], ["H", 0.3333, 0.0, 0.3514], ["H", 0.1667, 0.1667, 0.3514], ["H", 0.3333, 0.5, 0.3514], ["H", 0.5, 0.8333, 0.3514], ["H", 0.5, 0.3333, 0.3514], ["H", 0.6667, 0.6667, 0.3514], ["H", 0.8333, 0.0, 0.3514], ["H", 0.6667, 0.1667, 0.3514], ["H", 0.8333, 0.5, 0.3514], ["H", 0.0, 0.8333, 0.3514], ["H", 0.0, 0.3333, 0.3514], ["Si", 0.9981, 0.4989, 0.999], ["Si", 0.1636, 0.8314, 0.0001], ["Si", 0.998, 0.0028, 0.9997], ["Si", 0.1755, 0.3298, 0.9974], ["Si", 0.3353, 0.6627, 0.9983], ["Si", 0.3328, 0.1657, 0.0037], ["Si", 0.5028, 0.5041, 0.0021], ["Si", 0.6681, 0.8386, 0.0013], ["Si", 0.4971, 0.9973, 0.0015], ["Si", 0.6591, 0.3307, 0.0008], ["Si", 0.8307, 0.6648, 0.0002], ["Si", 0.8301, 0.1709, 0.9973], ["C", 0.1675, 0.6646, 0.0127], ["C", 0.3312, 0.9967, 0.015], ["C", 0.1652, 0.1643, 0.015], ["C", 0.3336, 0.4991, 0.014], ["C", 0.4978, 0.8311, 0.0142], ["C", 0.499, 0.3357, 0.0158], ["C", 0.6695, 0.6716, 0.0149], ["C", 0.8325, 0.006, 0.0134], ["C", 0.665, 0.1669, 0.014], ["C", 0.8302, 0.4976, 0.0139], ["C", 0.9969, 0.8331, 0.0136], ["C", 0.0027, 0.3321, 0.0111], ["Si", 0.1671, 0.666, 0.0559], ["Si", 0.3327, 0.9988, 0.0572], ["Si", 0.1659, 0.1665, 0.0569], ["Si", 0.3327, 0.4996, 0.0564], ["Si", 0.4991, 0.8324, 0.0567], ["Si", 0.5001, 0.3342, 0.0576], ["Si", 0.6676, 0.6679, 0.0571], ["Si", 0.8333, 0.0018, 0.0563], ["Si", 0.6671, 0.167, 0.0566], ["Si", 0.8329, 0.4996, 0.0565], ["Si", 0.9993, 0.8333, 0.0564], ["Si", 0.0006, 0.3327, 0.0553], ["C", 0.1667, 0.5, 0.0706], ["C", 0.3333, 0.8333, 0.0706], ["C", 0.1667, 1.0, 0.0706], ["C", 0.3333, 0.3333, 0.0706], ["C", 0.5, 0.6667, 0.0706], ["C", 0.5, 0.1667, 0.0706], ["C", 0.6667, 0.5, 0.0706], ["C", 0.8333, 0.8333, 0.0706], ["C", 0.6667, 1.0, 0.0706], ["C", 0.8333, 0.3333, 0.0706], ["C", 0.0, 0.6667, 0.0706], ["C", 0.0, 0.1667, 0.0706], ["Si", 0.1667, 0.5, 0.1132], ["Si", 0.3333, 0.8333, 0.1132], ["Si", 0.1667, 1.0, 0.1132], ["Si", 0.3333, 0.3333, 0.1132], ["Si", 0.5, 0.6667, 0.1132], ["Si", 0.5, 0.1667, 0.1132], ["Si", 0.6667, 0.5, 0.1132], ["Si", 0.8333, 0.8333, 0.1132], ["Si", 0.6667, 1.0, 0.1132], ["Si", 0.8333, 0.3333, 0.1132], ["Si", 0.0, 0.6667, 0.1132], ["Si", 0.0, 0.1667, 0.1132], ["C", 0.1667, 0.6667, 0.1274], ["C", 0.3333, 0.0, 0.1274], ["C", 0.1667, 0.1667, 0.1274], ["C", 0.3333, 0.5, 0.1274], ["C", 0.5, 0.8333, 0.1274], ["C", 0.5, 0.3333, 0.1274], ["C", 0.6667, 0.6667, 0.1274], ["C", 0.8333, 0.0, 0.1274], ["C", 0.6667, 0.1667, 0.1274], ["C", 0.8333, 0.5, 0.1274], ["C", 0.0, 0.8333, 0.1274], ["C", 0.0, 0.3333, 0.1274], ["Si", 0.1667, 0.6667, 0.1698], ["Si", 0.3333, 0.0, 0.1698], ["Si", 0.1667, 0.1667, 0.1698], ["Si", 0.3333, 0.5, 0.1698], ["Si", 0.5, 0.8333, 0.1698], ["Si", 0.5, 0.3333, 0.1698], ["Si", 0.6667, 0.6667, 0.1698], ["Si", 0.8333, 0.0, 0.1698], ["Si", 0.6667, 0.1667, 0.1698], ["Si", 0.8333, 0.5, 0.1698], ["Si", 0.0, 0.8333, 0.1698], ["Si", 0.0, 0.3333, 0.1698], ["C", 1.0, 0.5, 0.1838], ["C", 0.1667, 0.8333, 0.1838], ["C", 0.0, 0.0, 0.1838], ["C", 0.1667, 0.3333, 0.1838], ["C", 0.3333, 0.6667, 0.1838], ["C", 0.3333, 0.1667, 0.1838], ["C", 0.5, 0.5, 0.1838], ["C", 0.6667, 0.8333, 0.1838], ["C", 0.5, 1.0, 0.1838], ["C", 0.6667, 0.3333, 0.1838], ["C", 0.8333, 0.6667, 0.1838], ["C", 0.8333, 0.1667, 0.1838], ["Si", 1.0, 0.5, 0.2264], ["Si", 0.1667, 0.8333, 0.2264], ["Si", 0.0, 0.0, 0.2264], ["Si", 0.1667, 0.3333, 0.2264], ["Si", 0.3333, 0.6667, 0.2264], ["Si", 0.3333, 0.1667, 0.2264], ["Si", 0.5, 0.5, 0.2264], ["Si", 0.6667, 0.8333, 0.2264], ["Si", 0.5, 1.0, 0.2264], ["Si", 0.6667, 0.3333, 0.2264], ["Si", 0.8333, 0.6667, 0.2264], ["Si", 0.8333, 0.1667, 0.2264], ["C", 0.1667, 0.6667, 0.2406], ["C", 0.3333, 0.0, 0.2406], ["C", 0.1667, 0.1667, 0.2406], ["C", 0.3333, 0.5, 0.2406], ["C", 0.5, 0.8333, 0.2406], ["C", 0.5, 0.3333, 0.2406], ["C", 0.6667, 0.6667, 0.2406], ["C", 0.8333, 0.0, 0.2406], ["C", 0.6667, 0.1667, 0.2406], ["C", 0.8333, 0.5, 0.2406], ["C", 0.0, 0.8333, 0.2406], ["C", 0.0, 0.3333, 0.2406], ["H", 0.1667, 0.6667, 0.2646], ["H", 0.3333, 0.0, 0.2646], ["H", 0.1667, 0.1667, 0.2646], ["H", 0.3333, 0.5, 0.2646], ["H", 0.5, 0.8333, 0.2646], ["H", 0.5, 0.3333, 0.2646], ["H", 0.6667, 0.6667, 0.2646], ["H", 0.8333, 0.0, 0.2646], ["H", 0.6667, 0.1667, 0.2646], ["H", 0.8333, 0.5, 0.2646], ["H", 0.0, 0.8333, 0.2646], ["H", 0.0, 0.3333, 0.2646], ["Al", 0.5116, 0.2843, 0.8377], ["O", 0.9999, 0.8131, 0.6964], ["O", 0.3742, 0.7357, 0.7612], ["Al", 0.4991, 0.152, 0.7174], ["Al", 0.7151, 0.9155, 0.873], ["Al", 0.8573, 0.3726, 0.8065], ["Er", 0.2778, 0.6693, 0.913], ["O", 0.3474, 0.0208, 0.6974], ["O", 0.8527, 0.1905, 0.8229], ["O", 0.0562, 0.4179, 0.7926], ["Er", 0.8765, 0.3926, 0.7417], ["O", 0.6055, 0.6057, 0.9149], ["O", 0.3037, 0.8741, 0.8137], ["O", 0.7447, 0.236, 0.775], ["Er", 0.8962, 0.0063, 0.7511], ["O", 0.1476, 0.8193, 0.9638], ["O", 0.63, 0.0195, 0.8638], ["Er", 0.2447, 0.9986, 0.7838], ["O", 0.8839, 0.5031, 0.6996], ["O", 0.9945, 0.8702, 0.9164], ["Al", 0.0193, 0.8256, 0.7354], ["Al", 0.6703, 0.1178, 0.8296], ["O", 0.0121, 0.998, 0.6526], ["Al", 0.6089, 0.0576, 0.7682], ["O", 0.6337, 0.321, 0.9636], ["O", 0.8515, 0.7633, 0.7523], ["Al", 0.6365, 0.4733, 0.9392], ["Al", 0.9556, 0.0088, 0.9254], ["O", 0.3002, 0.4737, 0.8993], ["O", 0.5874, 0.1114, 0.917], ["Al", 0.4958, 0.0425, 0.8831], ["O", 0.2504, 0.3138, 0.7039], ["O", 0.391, 0.2439, 0.8075], ["Al", 0.6419, 0.9873, 0.9367], ["O", 0.5005, 0.9893, 0.6532], ["Al", 0.5006, 0.3492, 0.6698], ["O", 0.6798, 0.2932, 0.8292], ["O", 0.5301, 0.5285, 0.9656], ["O", 0.6877, 0.2148, 0.7053], ["O", 0.4735, 0.8456, 0.7021], ["O", 0.0955, 0.3115, 0.8557], ["Er", 0.4267, 0.7411, 0.812], ["Al", 0.5384, 0.6855, 0.943], ["O", 0.3359, 0.6875, 0.6525], ["O", 0.8587, 0.5167, 0.7819], ["O", 0.9938, 0.0146, 0.9636], ["O", 0.5972, 0.753, 0.853], ["Al", 0.647, 0.624, 0.8421], ["O", 0.7892, 0.986, 0.9106], ["O", 0.2073, 0.3187, 0.9621], ["O", 0.3091, 0.4898, 0.8176], ["O", 0.2911, 0.3655, 0.7629], ["O", 0.8249, 0.652, 0.9623], ["Al", 0.4612, 0.4628, 0.8941], ["Al", 0.1685, 0.9034, 0.9002], ["O", 0.1354, 0.7843, 0.7551], ["Al", 0.836, 0.6714, 0.7865], ["O", 0.6575, 0.9414, 0.7465], ["O", 0.3464, 0.1668, 0.9674], ["O", 0.9871, 0.5069, 0.6521], ["Al", 0.3408, 0.8595, 0.6774], ["Al", 0.2859, 0.3256, 0.8022], ["Er", 0.2483, 0.5096, 0.6858], ["O", 0.3267, 0.8753, 0.8857], ["O", 0.9832, 0.8327, 0.8056], ["Al", 0.8676, 0.8458, 0.6733], ["O", 0.1572, 0.3482, 0.6518], ["Al", 0.9911, 0.733, 0.9416], ["O", 0.4965, 0.3233, 0.7107], ["Al", 0.1341, 0.4721, 0.8313], ["Al", 0.0174, 0.6679, 0.6773], ["O", 0.0798, 0.698, 0.9103], ["Al", 0.4642, 0.1332, 0.9423], ["Al", 0.216, 0.6941, 0.7393], ["O", 0.1904, 0.7059, 0.699], ["O", 0.8196, 0.6783, 0.8583], ["Er", 0.6905, 0.0089, 0.6862], ["O", 0.6577, 0.347, 0.653], ["O", 0.5286, 0.445, 0.858], ["O", 0.8959, 0.9799, 0.8526], ["O", 0.1346, 0.5036, 0.7349], ["O", 0.4985, 0.0018, 0.9644], ["O", 0.3567, 0.6554, 0.9613], ["O", 0.2389, 0.6513, 0.8501], ["Al", 0.9875, 0.1555, 0.8333], ["O", 0.773, 0.4459, 0.9182], ["O", 0.4638, 0.0788, 0.7543], ["Al", 0.8647, 0.3578, 0.9371], ["O", 0.9817, 0.4963, 0.9625], ["O", 0.67, 0.6286, 0.8039], ["O", 0.4981, 0.4968, 0.6537], ["O", 0.1108, 0.8694, 0.8611], ["O", 0.1064, 0.167, 0.8046], ["O", 0.6636, 0.8476, 0.9639], ["Al", 0.3939, 0.4056, 0.7287], ["Al", 0.5064, 0.7677, 0.7335], ["O", 0.1084, 0.1746, 0.9117], ["O", 0.9932, 0.3871, 0.9078], ["O", 0.824, 0.2056, 0.6543], ["O", 0.8568, 0.9562, 0.7029], ["O", 0.5817, 0.9767, 0.8037], ["O", 0.8545, 0.6858, 0.653], ["O", 0.4631, 0.591, 0.7214], ["O", 0.2942, 0.0602, 0.9195], ["O", 0.9663, 0.4756, 0.8389], ["O", 0.4514, 0.333, 0.921], ["Al", 0.238, 0.8177, 0.849], ["O", 0.8079, 0.1777, 0.9589], ["Al", 0.8086, 0.3537, 0.6736], ["Al", 0.9518, 0.8479, 0.8433], ["Al", 0.2649, 0.2179, 0.9371], ["O", 0.3495, 0.1954, 0.6528], ["O", 0.444, 0.1356, 0.8604], ["Er", 0.9041, 0.5413, 0.8779], ["Er", 0.1772, 0.0869, 0.6909], ["Al", 0.1134, 0.3294, 0.895], ["O", 0.1142, 0.0176, 0.7419], ["Al", 0.1225, 0.3686, 0.7602], ["O", 0.967, 0.2294, 0.7435], ["O", 0.514, 0.8102, 0.9177], ["O", 0.1717, 0.8234, 0.6525], ["O", 0.7072, 0.8461, 0.6539]]}, "structure_after_r2scan": {"lattice_angstrom": [[9.228, 5.328, 0.0], [-9.228, 5.328, 0.0], [0.0, 0.0, 44.487]], "sites_fractional": [["Si", 0.9998, 0.5018, 0.615], ["Si", 0.1668, 0.8316, 0.6159], ["Si", 0.0043, 0.003, 0.616], ["Si", 0.1651, 0.3378, 0.6165], ["Si", 0.3347, 0.6698, 0.6162], ["Si", 0.3339, 0.1698, 0.6159], ["Si", 0.4986, 0.5022, 0.6167], ["Si", 0.6727, 0.8353, 0.6169], ["Si", 0.5001, 0.9981, 0.6168], ["Si", 0.6636, 0.3355, 0.6146], ["Si", 0.8351, 0.6685, 0.6159], ["Si", 0.8336, 0.175, 0.6171], ["C", 0.167, 0.667, 0.6014], ["C", 0.3337, 0.0011, 0.603], ["C", 0.1679, 0.17, 0.6024], ["C", 0.3342, 0.5029, 0.6022], ["C", 0.5042, 0.8346, 0.6023], ["C", 0.4991, 0.3358, 0.6015], ["C", 0.6675, 0.6673, 0.6026], ["C", 0.8365, 0.0064, 0.6033], ["C", 0.6646, 0.168, 0.6025], ["C", 0.832, 0.501, 0.6017], ["C", 0.0014, 0.8348, 0.6017], ["C", 0.9985, 0.3354, 0.6016], ["Si", 0.1666, 0.6663, 0.5593], ["Si", 0.3332, 1.0, 0.5599], ["Si", 0.1667, 0.1671, 0.5597], ["Si", 0.3336, 0.5007, 0.5598], ["Si", 0.501, 0.8332, 0.5598], ["Si", 0.4997, 0.3338, 0.5592], ["Si", 0.6664, 0.6666, 0.5598], ["Si", 0.834, 0.0017, 0.5601], ["Si", 0.6661, 0.1665, 0.5596], ["Si", 0.8329, 0.5002, 0.5592], ["Si", 0.0004, 0.8335, 0.5594], ["Si", 0.9995, 0.3333, 0.5594], ["C", 0.1667, 0.5, 0.5454], ["C", 0.3333, 0.8333, 0.5454], ["C", 0.1667, 1.0, 0.5454], ["C", 0.3333, 0.3333, 0.5454], ["C", 0.5, 0.6667, 0.5454], ["C", 0.5, 0.1667, 0.5454], ["C", 0.6667, 0.5, 0.5454], ["C", 0.8333, 0.8333, 0.5454], ["C", 0.6667, 1.0, 0.5454], ["C", 0.8333, 0.3333, 0.5454], ["C", 0.0, 0.6667, 0.5454], ["C", 0.0, 0.1667, 0.5454], ["Si", 0.1667, 0.5, 0.5028], ["Si", 0.3333, 0.8333, 0.5028], ["Si", 0.1667, 1.0, 0.5028], ["Si", 0.3333, 0.3333, 0.5028], ["Si", 0.5, 0.6667, 0.5028], ["Si", 0.5, 0.1667, 0.5028], ["Si", 0.6667, 0.5, 0.5028], ["Si", 0.8333, 0.8333, 0.5028], ["Si", 0.6667, 1.0, 0.5028], ["Si", 0.8333, 0.3333, 0.5028], ["Si", 0.0, 0.6667, 0.5028], ["Si", 0.0, 0.1667, 0.5028], ["C", 0.1667, 0.6667, 0.4886], ["C", 0.3333, 0.0, 0.4886], ["C", 0.1667, 0.1667, 0.4886], ["C", 0.3333, 0.5, 0.4886], ["C", 0.5, 0.8333, 0.4886], ["C", 0.5, 0.3333, 0.4886], ["C", 0.6667, 0.6667, 0.4886], ["C", 0.8333, 0.0, 0.4886], ["C", 0.6667, 0.1667, 0.4886], ["C", 0.8333, 0.5, 0.4886], ["C", 0.0, 0.8333, 0.4886], ["C", 0.0, 0.3333, 0.4886], ["Si", 0.1667, 0.6667, 0.4462], ["Si", 0.3333, 0.0, 0.4462], ["Si", 0.1667, 0.1667, 0.4462], ["Si", 0.3333, 0.5, 0.4462], ["Si", 0.5, 0.8333, 0.4462], ["Si", 0.5, 0.3333, 0.4462], ["Si", 0.6667, 0.6667, 0.4462], ["Si", 0.8333, 0.0, 0.4462], ["Si", 0.6667, 0.1667, 0.4462], ["Si", 0.8333, 0.5, 0.4462], ["Si", 0.0, 0.8333, 0.4462], ["Si", 0.0, 0.3333, 0.4462], ["C", 1.0, 0.5, 0.4322], ["C", 0.1667, 0.8333, 0.4322], ["C", 0.0, 0.0, 0.4322], ["C", 0.1667, 0.3333, 0.4322], ["C", 0.3333, 0.6667, 0.4322], ["C", 0.3333, 0.1667, 0.4322], ["C", 0.5, 0.5, 0.4322], ["C", 0.6667, 0.8333, 0.4322], ["C", 0.5, 1.0, 0.4322], ["C", 0.6667, 0.3333, 0.4322], ["C", 0.8333, 0.6667, 0.4322], ["C", 0.8333, 0.1667, 0.4322], ["Si", 1.0, 0.5, 0.3896], ["Si", 0.1667, 0.8333, 0.3896], ["Si", 0.0, 0.0, 0.3896], ["Si", 0.1667, 0.3333, 0.3896], ["Si", 0.3333, 0.6667, 0.3896], ["Si", 0.3333, 0.1667, 0.3896], ["Si", 0.5, 0.5, 0.3896], ["Si", 0.6667, 0.8333, 0.3896], ["Si", 0.5, 1.0, 0.3896], ["Si", 0.6667, 0.3333, 0.3896], ["Si", 0.8333, 0.6667, 0.3896], ["Si", 0.8333, 0.1667, 0.3896], ["C", 0.1667, 0.6667, 0.3754], ["C", 0.3333, 0.0, 0.3754], ["C", 0.1667, 0.1667, 0.3754], ["C", 0.3333, 0.5, 0.3754], ["C", 0.5, 0.8333, 0.3754], ["C", 0.5, 0.3333, 0.3754], ["C", 0.6667, 0.6667, 0.3754], ["C", 0.8333, 0.0, 0.3754], ["C", 0.6667, 0.1667, 0.3754], ["C", 0.8333, 0.5, 0.3754], ["C", 0.0, 0.8333, 0.3754], ["C", 0.0, 0.3333, 0.3754], ["H", 0.1667, 0.6667, 0.3514], ["H", 0.3333, 0.0, 0.3514], ["H", 0.1667, 0.1667, 0.3514], ["H", 0.3333, 0.5, 0.3514], ["H", 0.5, 0.8333, 0.3514], ["H", 0.5, 0.3333, 0.3514], ["H", 0.6667, 0.6667, 0.3514], ["H", 0.8333, 0.0, 0.3514], ["H", 0.6667, 0.1667, 0.3514], ["H", 0.8333, 0.5, 0.3514], ["H", 0.0, 0.8333, 0.3514], ["H", 0.0, 0.3333, 0.3514], ["Si", 0.9982, 0.4981, 0.9988], ["Si", 0.1632, 0.8288, 0.9997], ["Si", 0.9981, 0.9998, 0.9994], ["Si", 0.176, 0.3274, 0.9969], ["Si", 0.3351, 0.6607, 0.9978], ["Si", 0.3327, 0.1628, 0.0032], ["Si", 0.5024, 0.5013, 0.0018], ["Si", 0.6678, 0.836, 0.0012], ["Si", 0.4974, 0.9952, 0.0011], ["Si", 0.6593, 0.3281, 0.0006], ["Si", 0.8301, 0.6622, 1.0], ["Si", 0.8306, 0.1686, 0.9973], ["C", 0.1676, 0.6628, 0.0126], ["C", 0.3311, 0.9944, 0.0147], ["C", 0.1653, 0.1621, 0.0147], ["C", 0.3333, 0.4971, 0.0137], ["C", 0.4978, 0.8292, 0.014], ["C", 0.4987, 0.3332, 0.0155], ["C", 0.669, 0.6692, 0.0147], ["C", 0.8327, 0.0036, 0.0133], ["C", 0.6651, 0.1648, 0.0139], ["C", 0.8302, 0.4955, 0.0138], ["C", 0.9967, 0.8308, 0.0135], ["C", 0.0033, 0.3314, 0.0106], ["Si", 0.1673, 0.6656, 0.0558], ["Si", 0.3325, 0.9982, 0.0569], ["Si", 0.166, 0.166, 0.0567], ["Si", 0.3327, 0.4993, 0.0562], ["Si", 0.4989, 0.832, 0.0565], ["Si", 0.5, 0.3338, 0.0573], ["Si", 0.6676, 0.6676, 0.0569], ["Si", 0.8333, 0.0013, 0.0562], ["Si", 0.6669, 0.1665, 0.0564], ["Si", 0.8327, 0.499, 0.0564], ["Si", 0.9992, 0.8329, 0.0562], ["Si", 0.0008, 0.3326, 0.0551], ["C", 0.1667, 0.5, 0.0706], ["C", 0.3333, 0.8333, 0.0706], ["C", 0.1667, 1.0, 0.0706], ["C", 0.3333, 0.3333, 0.0706], ["C", 0.5, 0.6667, 0.0706], ["C", 0.5, 0.1667, 0.0706], ["C", 0.6667, 0.5, 0.0706], ["C", 0.8333, 0.8333, 0.0706], ["C", 0.6667, 1.0, 0.0706], ["C", 0.8333, 0.3333, 0.0706], ["C", 0.0, 0.6667, 0.0706], ["C", 0.0, 0.1667, 0.0706], ["Si", 0.1667, 0.5, 0.1132], ["Si", 0.3333, 0.8333, 0.1132], ["Si", 0.1667, 1.0, 0.1132], ["Si", 0.3333, 0.3333, 0.1132], ["Si", 0.5, 0.6667, 0.1132], ["Si", 0.5, 0.1667, 0.1132], ["Si", 0.6667, 0.5, 0.1132], ["Si", 0.8333, 0.8333, 0.1132], ["Si", 0.6667, 1.0, 0.1132], ["Si", 0.8333, 0.3333, 0.1132], ["Si", 0.0, 0.6667, 0.1132], ["Si", 0.0, 0.1667, 0.1132], ["C", 0.1667, 0.6667, 0.1274], ["C", 0.3333, 0.0, 0.1274], ["C", 0.1667, 0.1667, 0.1274], ["C", 0.3333, 0.5, 0.1274], ["C", 0.5, 0.8333, 0.1274], ["C", 0.5, 0.3333, 0.1274], ["C", 0.6667, 0.6667, 0.1274], ["C", 0.8333, 0.0, 0.1274], ["C", 0.6667, 0.1667, 0.1274], ["C", 0.8333, 0.5, 0.1274], ["C", 0.0, 0.8333, 0.1274], ["C", 0.0, 0.3333, 0.1274], ["Si", 0.1667, 0.6667, 0.1698], ["Si", 0.3333, 0.0, 0.1698], ["Si", 0.1667, 0.1667, 0.1698], ["Si", 0.3333, 0.5, 0.1698], ["Si", 0.5, 0.8333, 0.1698], ["Si", 0.5, 0.3333, 0.1698], ["Si", 0.6667, 0.6667, 0.1698], ["Si", 0.8333, 0.0, 0.1698], ["Si", 0.6667, 0.1667, 0.1698], ["Si", 0.8333, 0.5, 0.1698], ["Si", 0.0, 0.8333, 0.1698], ["Si", 0.0, 0.3333, 0.1698], ["C", 1.0, 0.5, 0.1838], ["C", 0.1667, 0.8333, 0.1838], ["C", 0.0, 0.0, 0.1838], ["C", 0.1667, 0.3333, 0.1838], ["C", 0.3333, 0.6667, 0.1838], ["C", 0.3333, 0.1667, 0.1838], ["C", 0.5, 0.5, 0.1838], ["C", 0.6667, 0.8333, 0.1838], ["C", 0.5, 1.0, 0.1838], ["C", 0.6667, 0.3333, 0.1838], ["C", 0.8333, 0.6667, 0.1838], ["C", 0.8333, 0.1667, 0.1838], ["Si", 1.0, 0.5, 0.2264], ["Si", 0.1667, 0.8333, 0.2264], ["Si", 0.0, 0.0, 0.2264], ["Si", 0.1667, 0.3333, 0.2264], ["Si", 0.3333, 0.6667, 0.2264], ["Si", 0.3333, 0.1667, 0.2264], ["Si", 0.5, 0.5, 0.2264], ["Si", 0.6667, 0.8333, 0.2264], ["Si", 0.5, 1.0, 0.2264], ["Si", 0.6667, 0.3333, 0.2264], ["Si", 0.8333, 0.6667, 0.2264], ["Si", 0.8333, 0.1667, 0.2264], ["C", 0.1667, 0.6667, 0.2406], ["C", 0.3333, 0.0, 0.2406], ["C", 0.1667, 0.1667, 0.2406], ["C", 0.3333, 0.5, 0.2406], ["C", 0.5, 0.8333, 0.2406], ["C", 0.5, 0.3333, 0.2406], ["C", 0.6667, 0.6667, 0.2406], ["C", 0.8333, 0.0, 0.2406], ["C", 0.6667, 0.1667, 0.2406], ["C", 0.8333, 0.5, 0.2406], ["C", 0.0, 0.8333, 0.2406], ["C", 0.0, 0.3333, 0.2406], ["H", 0.1667, 0.6667, 0.2646], ["H", 0.3333, 0.0, 0.2646], ["H", 0.1667, 0.1667, 0.2646], ["H", 0.3333, 0.5, 0.2646], ["H", 0.5, 0.8333, 0.2646], ["H", 0.5, 0.3333, 0.2646], ["H", 0.6667, 0.6667, 0.2646], ["H", 0.8333, 0.0, 0.2646], ["H", 0.6667, 0.1667, 0.2646], ["H", 0.8333, 0.5, 0.2646], ["H", 0.0, 0.8333, 0.2646], ["H", 0.0, 0.3333, 0.2646], ["Al", 0.5145, 0.2695, 0.8369], ["O", 0.9966, 0.8034, 0.6965], ["O", 0.3686, 0.7202, 0.7613], ["Al", 0.495, 0.1397, 0.718], ["Al", 0.7151, 0.8994, 0.8733], ["Al", 0.8592, 0.3552, 0.8061], ["Er", 0.2851, 0.66, 0.9117], ["O", 0.3429, 0.0109, 0.6975], ["O", 0.8534, 0.1706, 0.8224], ["O", 0.0562, 0.3993, 0.7927], ["Er", 0.8734, 0.3738, 0.7414], ["O", 0.6058, 0.598, 0.9144], ["O", 0.3013, 0.8602, 0.8132], ["O", 0.7442, 0.2194, 0.7745], ["Er", 0.8891, 0.9916, 0.7496], ["O", 0.1454, 0.8121, 0.9636], ["O", 0.6314, 0.0046, 0.8641], ["Er", 0.2368, 0.9841, 0.7849], ["O", 0.881, 0.4901, 0.7003], ["O", 0.9956, 0.8523, 0.9171], ["Al", 0.0194, 0.8176, 0.7354], ["Al", 0.6718, 0.101, 0.8297], ["O", 0.0109, 0.9921, 0.6531], ["Al", 0.6039, 0.0425, 0.7685], ["O", 0.6352, 0.3175, 0.9632], ["O", 0.8536, 0.7544, 0.7531], ["Al", 0.6416, 0.4714, 0.9394], ["Al", 0.958, 0.993, 0.9252], ["O", 0.301, 0.4631, 0.8988], ["O", 0.5925, 0.1061, 0.9166], ["Al", 0.4979, 0.0307, 0.8832], ["O", 0.25, 0.3035, 0.7031], ["O", 0.3942, 0.2311, 0.8069], ["Al", 0.6444, 0.9805, 0.9366], ["O", 0.4983, 0.9812, 0.6534], ["Al", 0.4966, 0.3413, 0.67], ["O", 0.6815, 0.2761, 0.8285], ["O", 0.5305, 0.5242, 0.9652], ["O", 0.6835, 0.2017, 0.7054], ["O", 0.471, 0.8363, 0.7021], ["O", 0.0952, 0.2976, 0.8558], ["Er", 0.4193, 0.7287, 0.8116], ["Al", 0.5399, 0.6792, 0.9428], ["O", 0.3325, 0.6798, 0.6528], ["O", 0.8649, 0.5018, 0.7806], ["O", 0.9945, 0.0104, 0.9634], ["O", 0.6003, 0.738, 0.8525], ["Al", 0.65, 0.6086, 0.8419], ["O", 0.792, 0.9739, 0.9107], ["O", 0.2091, 0.315, 0.9616], ["O", 0.3105, 0.4786, 0.8171], ["O", 0.2882, 0.3507, 0.7627], ["O", 0.8222, 0.6439, 0.9622], ["Al", 0.4633, 0.4526, 0.8937], ["Al", 0.1709, 0.8897, 0.9013], ["O", 0.1359, 0.7772, 0.755], ["Al", 0.8432, 0.657, 0.7864], ["O", 0.653, 0.9264, 0.7467], ["O", 0.3462, 0.16, 0.9669], ["O", 0.9817, 0.5002, 0.6521], ["Al", 0.3372, 0.8492, 0.6773], ["Al", 0.2885, 0.3128, 0.8023], ["Er", 0.2505, 0.5029, 0.6859], ["O", 0.3304, 0.8625, 0.8857], ["O", 0.9901, 0.8174, 0.8061], ["Al", 0.8642, 0.838, 0.6732], ["O", 0.1561, 0.3477, 0.6521], ["Al", 0.9901, 0.7057, 0.9419], ["O", 0.4947, 0.3127, 0.7108], ["Al", 0.1348, 0.4579, 0.8312], ["Al", 0.014, 0.6571, 0.6778], ["O", 0.0871, 0.6841, 0.91], ["Al", 0.4683, 0.1305, 0.9417], ["Al", 0.2096, 0.6798, 0.7397], ["O", 0.1869, 0.6941, 0.6992], ["O", 0.8235, 0.6618, 0.8582], ["Er", 0.684, 0.9982, 0.6857], ["O", 0.655, 0.3408, 0.6531], ["O", 0.5299, 0.4301, 0.8579], ["O", 0.8972, 0.9631, 0.8529], ["O", 0.1293, 0.4892, 0.7346], ["O", 0.5007, 0.9985, 0.964], ["O", 0.3563, 0.6515, 0.9606], ["O", 0.2394, 0.6401, 0.8495], ["Al", 0.9898, 0.1391, 0.8335], ["O", 0.7821, 0.4474, 0.9181], ["O", 0.4595, 0.0643, 0.7546], ["Al", 0.8676, 0.3523, 0.9371], ["O", 0.9809, 0.4999, 0.9619], ["O", 0.6776, 0.6088, 0.804], ["O", 0.4943, 0.4889, 0.6538], ["O", 0.1136, 0.8573, 0.862], ["O", 0.113, 0.1499, 0.8059], ["O", 0.6628, 0.8426, 0.9637], ["Al", 0.3907, 0.3933, 0.7286], ["Al", 0.5019, 0.7558, 0.7335], ["O", 0.1105, 0.1622, 0.9115], ["O", 0.9933, 0.3751, 0.9078], ["O", 0.8194, 0.1956, 0.6545], ["O", 0.8464, 0.9425, 0.7028], ["O", 0.5789, 0.9598, 0.8038], ["O", 0.8498, 0.6794, 0.653], ["O", 0.4575, 0.579, 0.7209], ["O", 0.2992, 0.0506, 0.9189], ["O", 0.9657, 0.4593, 0.8389], ["O", 0.4538, 0.3247, 0.921], ["Al", 0.2412, 0.8086, 0.8491], ["O", 0.8107, 0.1759, 0.959], ["Al", 0.8039, 0.3431, 0.6739], ["Al", 0.9548, 0.8332, 0.8438], ["Al", 0.2659, 0.2114, 0.9371], ["O", 0.346, 0.1881, 0.6531], ["O", 0.4454, 0.1195, 0.8594], ["Er", 0.9127, 0.5327, 0.8777], ["Er", 0.177, 0.0772, 0.6908], ["Al", 0.1135, 0.317, 0.8951], ["O", 0.1101, 0.0087, 0.7414], ["Al", 0.1203, 0.3541, 0.7597], ["O", 0.9653, 0.2145, 0.7429], ["O", 0.5166, 0.8028, 0.9169], ["O", 0.1693, 0.8162, 0.6529], ["O", 0.7041, 0.8425, 0.6536]]}, "definitions": "The barrier for holes is the channel's valence edge less the insulator's, and that for electrons is the insulator's conduction edge less the channel's. By our own rule, the glass's valence edge passes over one filled level for every 20 anions, which in oxides usually puts it 0.2 to 0.7 eV under the highest, and with nitrogen can put it further. Its conduction edge passes over up to as many empty levels that are spread over fewer than ten atoms.", "run_times": ["r²SCAN and HSE06 on the channel's crystal in our DFT code (8 atoms): 8 s on 16 vCPUs (Intel Xeon).", "melt, quench and vibrations of the glass with PET-MAD, 6 runs (115 atoms): 2,138 to 3,420 s each on 4 vCPUs (AMD EPYC).", "r²SCAN relaxation of the glass in our DFT code, 6 runs (115 atoms): 118 to 234 s each on 16 vCPUs (AMD EPYC, Intel Xeon).", "levels of the glass in our DFT code, once with HSE06 and twice with dielectric-dependent PBE0, 6 runs (115 atoms): 159 to 412 s each on 16 vCPUs (AMD EPYC, Intel Xeon).", "melt and quench of the insulator on the channel with PET-MAD, 10 runs (290 atoms): 1,156 to 3,574 s each on 16 vCPUs (AMD EPYC, Intel Xeon).", "r²SCAN relaxation of the stack in our DFT code, 10 runs (386 atoms): 184 to 381 s each on 16 vCPUs (AMD EPYC, Intel Xeon)."]}